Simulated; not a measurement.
{"series": "Wet etching of Si(OH)₃–NHSi(CH₃)₃, with 3 further water molecules", "what_changes": "the etchant", "about": "These values are gathered from the members' own records, and the series may have further members that aren't given here. A pair of members is compared in the methods that have both. The methods disagree on it if two put it in opposite orders, each by more than any stated margin, and it's otherwise too close to tell if one is within that margin. Signs are counted likewise. A percentage is null where the mean size is within the margin. Agreement between methods doesn't show that they're right.", "quantities": [{"quantity": "the free-energy barrier at 25 °C, in kJ/mol, as the largest rise from the separate reactants, their complex or an intermediate", "methods_and_checks": ["Each cluster is a free molecule, whose name gives the bond that breaks after a dash, or as atoms 1 and 2 of its SMILES, and one step's rate isn't a film's etch rate. The functionals' values are def2-TZVPD single points by PySCF 2.15.1, in SMD water unless another continuum is named, on B3LYP-D4's structures, which a learned potential proposed, and with B3LYP-D4's vibrations. Any CCSD(T) is Psi4 1.11's DLPNO, with MP2's correction to the basis limit and ωB97M-V's solvation. The separate reactants are the cluster alone, and the etchant with its waters, each at 1 mol/L but for water, which is pure. Every method's barrier is along the path whose top is the lowest found by ωB97M-V, though it may start from a minimum beside that path, and every method's highest free energy is on that same path, which needn't be the lowest by the other methods. These calculations missed their check against measurements. ωB97M-V's barriers are 13 kJ/mol (17%) off on average for molecules in water, and order 49 of 53 clearly different pairs rightly, but its differences are about as far off as the measured ones are large. Against films' etch rates it's 27 kJ/mol (30%) off for Si, Ge and their compounds, and 44 (54%) too low for metals' oxides. It orders only 24 of 35 clear pairs of films rightly, and wrongly makes nitride faster than silica in dilute HF, and Ge slower than Si in H₂O₂.", {"for": ["OH⁻", "H₃O⁺ (hydrolysis)", "water, helped by H₃PO₄"], "about": "Water's own path also runs in such a bath, so a barrier above water's doesn't mean that this etchant slows the step."}, {"for": ["HF with H₃O⁺"], "about": "The etchant's parts start together, and the cost of bringing them together from a dilute bath is left out."}], "members": [{"member": "water", "note": "Associative.", "ωB97M-V": 82.2, "PBE0-D3(BJ)": 77.2, "r²SCAN-D4": 68.0, "LC-ωPBE-D3(BJ)": 81.5, "ωB97M-V in C-PCM": 81.0}, {"member": "OH⁻", "note": "Associative.", "ωB97M-V": 56.3, "PBE0-D3(BJ)": 60.5, "r²SCAN-D4": 53.0, "LC-ωPBE-D3(BJ)": 56.6, "ωB97M-V in C-PCM": 55.7}, {"member": "H₃O⁺ (hydrolysis)", "note": "Associative. Its record lists a doubt.", "ωB97M-V": 40.4, "PBE0-D3(BJ)": 41.4, "r²SCAN-D4": 32.5, "LC-ωPBE-D3(BJ)": 41.5, "ωB97M-V in C-PCM": 42.4}, {"member": "HF", "note": "Associative.", "ωB97M-V": 23.3, "PBE0-D3(BJ)": 28.0, "r²SCAN-D4": 18.1, "LC-ωPBE-D3(BJ)": 26.7, "ωB97M-V in C-PCM": 27.2}, {"member": "F⁻", "note": "Associative.", "ωB97M-V": 68.5, "PBE0-D3(BJ)": 66.5, "r²SCAN-D4": 53.1, "LC-ωPBE-D3(BJ)": 73.3, "ωB97M-V in C-PCM": 67.1}, {"member": "HF₂⁻", "note": "Associative.", "ωB97M-V": 54.4, "PBE0-D3(BJ)": 55.7, "r²SCAN-D4": 44.5, "LC-ωPBE-D3(BJ)": 58.0, "ωB97M-V in C-PCM": 59.8}, {"member": "HF with H₃O⁺", "note": "Associative. Its zero leaves out the coming together of HF and H₃O⁺ from a dilute bath, whose free energy is +21 kJ/mol by ωB97M-V at 1 mol/L, from three waters round each.", "ωB97M-V": 30.6, "PBE0-D3(BJ)": 33.7, "r²SCAN-D4": 28.7, "LC-ωPBE-D3(BJ)": 40.3, "ωB97M-V in C-PCM": 29.2}, {"member": "H₃PO₄", "note": "Associative.", "ωB97M-V": 21.8, "PBE0-D3(BJ)": 21.6, "r²SCAN-D4": 17.2, "LC-ωPBE-D3(BJ)": 24.3, "ωB97M-V in C-PCM": 19.1}, {"member": "water, helped by H₃PO₄", "note": "Associative.", "ωB97M-V": 31.0, "PBE0-D3(BJ)": 43.8, "r²SCAN-D4": 35.8, "LC-ωPBE-D3(BJ)": 41.9, "ωB97M-V in C-PCM": 31.6}], "agreement": {"margin": 4.0, "all methods": {"on_each_member's_sign": {"agree": 9, "disagree": 0}, "on_each_pair's_order": {"agree": 29, "disagree": 1, "too_close_to_tell": 6}}, "PBE0-D3(BJ) against ωB97M-V": {"on_each_member's_sign": {"agree": 9, "disagree": 0}, "on_each_pair's_order": {"agree": 32, "disagree": 0, "too_close_to_tell": 4}, "mean_difference": 2.21, "mean_absolute_difference_as_percent_of_the_mean_size": 8.4, "mean_absolute_difference_in_changes_between_members_as_percent_of_their_mean_size": 22.6}, "r²SCAN-D4 against ωB97M-V": {"on_each_member's_sign": {"agree": 9, "disagree": 0}, "on_each_pair's_order": {"agree": 30, "disagree": 0, "too_close_to_tell": 6}, "mean_difference": -6.4, "mean_absolute_difference_as_percent_of_the_mean_size": 16.5, "mean_absolute_difference_in_changes_between_members_as_percent_of_their_mean_size": 29.7}, "LC-ωPBE-D3(BJ) against ωB97M-V": {"on_each_member's_sign": {"agree": 9, "disagree": 0}, "on_each_pair's_order": {"agree": 31, "disagree": 0, "too_close_to_tell": 5}, "mean_difference": 3.96, "mean_absolute_difference_as_percent_of_the_mean_size": 9.1, "mean_absolute_difference_in_changes_between_members_as_percent_of_their_mean_size": 18.4}, "ωB97M-V in C-PCM against ωB97M-V": {"on_each_member's_sign": {"agree": 9, "disagree": 0}, "on_each_pair's_order": {"agree": 32, "disagree": 0, "too_close_to_tell": 4}, "mean_difference": 0.511, "mean_absolute_difference_as_percent_of_the_mean_size": 4.7, "mean_absolute_difference_in_changes_between_members_as_percent_of_their_mean_size": 12.6}}}, {"quantity": "the path's highest free energy above the separate reactants at 25 °C, in kJ/mol", "methods_and_checks": ["Each cluster is a free molecule, whose name gives the bond that breaks after a dash, or as atoms 1 and 2 of its SMILES, and one step's rate isn't a film's etch rate. The functionals' values are def2-TZVPD single points by PySCF 2.15.1, in SMD water unless another continuum is named, on B3LYP-D4's structures, which a learned potential proposed, and with B3LYP-D4's vibrations. Any CCSD(T) is Psi4 1.11's DLPNO, with MP2's correction to the basis limit and ωB97M-V's solvation. The separate reactants are the cluster alone, and the etchant with its waters, each at 1 mol/L but for water, which is pure. Every method's barrier is along the path whose top is the lowest found by ωB97M-V, though it may start from a minimum beside that path, and every method's highest free energy is on that same path, which needn't be the lowest by the other methods. These calculations missed their check against measurements. ωB97M-V's barriers are 13 kJ/mol (17%) off on average for molecules in water, and order 49 of 53 clearly different pairs rightly, but its differences are about as far off as the measured ones are large. Against films' etch rates it's 27 kJ/mol (30%) off for Si, Ge and their compounds, and 44 (54%) too low for metals' oxides. It orders only 24 of 35 clear pairs of films rightly, and wrongly makes nitride faster than silica in dilute HF, and Ge slower than Si in H₂O₂.", {"for": ["OH⁻", "H₃O⁺ (hydrolysis)", "water, helped by H₃PO₄"], "about": "Water's own path also runs in such a bath, so a barrier above water's doesn't mean that this etchant slows the step."}, {"for": ["HF with H₃O⁺"], "about": "The etchant's parts start together, and the cost of bringing them together from a dilute bath is left out."}], "members": [{"member": "water", "ωB97M-V": 82.2, "PBE0-D3(BJ)": 77.2, "r²SCAN-D4": 68.0, "LC-ωPBE-D3(BJ)": 81.5, "ωB97M-V in C-PCM": 81.0}, {"member": "OH⁻", "ωB97M-V": 51.9, "PBE0-D3(BJ)": 54.0, "r²SCAN-D4": 42.7, "LC-ωPBE-D3(BJ)": 56.2, "ωB97M-V in C-PCM": 54.9}, {"member": "H₃O⁺ (hydrolysis)", "ωB97M-V": 40.4, "PBE0-D3(BJ)": 36.9, "r²SCAN-D4": 30.6, "LC-ωPBE-D3(BJ)": 41.5, "ωB97M-V in C-PCM": 42.4}, {"member": "HF", "ωB97M-V": 23.3, "PBE0-D3(BJ)": 28.0, "r²SCAN-D4": 18.1, "LC-ωPBE-D3(BJ)": 26.7, "ωB97M-V in C-PCM": 27.2}, {"member": "F⁻", "ωB97M-V": 68.5, "PBE0-D3(BJ)": 66.5, "r²SCAN-D4": 53.1, "LC-ωPBE-D3(BJ)": 73.3, "ωB97M-V in C-PCM": 67.1}, {"member": "HF₂⁻", "ωB97M-V": 54.4, "PBE0-D3(BJ)": 55.7, "r²SCAN-D4": 44.5, "LC-ωPBE-D3(BJ)": 58.0, "ωB97M-V in C-PCM": 59.8}, {"member": "HF with H₃O⁺", "ωB97M-V": 7.9, "PBE0-D3(BJ)": 11.4, "r²SCAN-D4": 8.2, "LC-ωPBE-D3(BJ)": 10.5, "ωB97M-V in C-PCM": 2.3}, {"member": "H₃PO₄", "ωB97M-V": 17.9, "PBE0-D3(BJ)": 15.4, "r²SCAN-D4": 9.9, "LC-ωPBE-D3(BJ)": 19.9, "ωB97M-V in C-PCM": 18.0}, {"member": "water, helped by H₃PO₄", "ωB97M-V": 29.2, "PBE0-D3(BJ)": 29.5, "r²SCAN-D4": 22.4, "LC-ωPBE-D3(BJ)": 32.8, "ωB97M-V in C-PCM": 31.6}], "agreement": {"margin": 4.0, "all methods": {"on_each_member's_sign": {"agree": 8, "disagree": 0, "too_close_to_tell": 1}, "on_each_pair's_order": {"agree": 33, "disagree": 0, "too_close_to_tell": 3}}, "PBE0-D3(BJ) against ωB97M-V": {"on_each_member's_sign": {"agree": 9, "disagree": 0}, "on_each_pair's_order": {"agree": 33, "disagree": 0, "too_close_to_tell": 3}, "mean_difference": -0.122, "mean_absolute_difference_as_percent_of_the_mean_size": 6.6, "mean_absolute_difference_in_changes_between_members_as_percent_of_their_mean_size": 13.5}, "r²SCAN-D4 against ωB97M-V": {"on_each_member's_sign": {"agree": 9, "disagree": 0}, "on_each_pair's_order": {"agree": 34, "disagree": 0, "too_close_to_tell": 2}, "mean_difference": -8.69, "mean_absolute_difference_as_percent_of_the_mean_size": 21.0, "mean_absolute_difference_in_changes_between_members_as_percent_of_their_mean_size": 18.3}, "LC-ωPBE-D3(BJ) against ωB97M-V": {"on_each_member's_sign": {"agree": 9, "disagree": 0}, "on_each_pair's_order": {"agree": 35, "disagree": 0, "too_close_to_tell": 1}, "mean_difference": 2.74, "mean_absolute_difference_as_percent_of_the_mean_size": 6.9, "mean_absolute_difference_in_changes_between_members_as_percent_of_their_mean_size": 6.7}, "ωB97M-V in C-PCM against ωB97M-V": {"on_each_member's_sign": {"agree": 8, "disagree": 0, "too_close_to_tell": 1}, "on_each_pair's_order": {"agree": 35, "disagree": 0, "too_close_to_tell": 1}, "mean_difference": 0.956, "mean_absolute_difference_as_percent_of_the_mean_size": 6.7, "mean_absolute_difference_in_changes_between_members_as_percent_of_their_mean_size": 13.2}}}, {"quantity": "the free energy of the whole reaction with the neutral reagent, between separate molecules with no explicit water at 25 °C, in kJ/mol", "methods_and_checks": ["Each cluster is a free molecule, whose name gives the bond that breaks after a dash, or as atoms 1 and 2 of its SMILES, and one step's rate isn't a film's etch rate. The functionals' values are def2-TZVPD single points by PySCF 2.15.1, in SMD water unless another continuum is named, on B3LYP-D4's structures, which a learned potential proposed, and with B3LYP-D4's vibrations. Any CCSD(T) is Psi4 1.11's DLPNO, with MP2's correction to the basis limit and ωB97M-V's solvation. The separate reactants are the cluster alone, and the etchant with its waters, each at 1 mol/L but for water, which is pure.", "Against eight measured equilibria, ωB97M-V's net reactions are 28 kJ/mol (109%) too favourable for the four in which HF replaces a borate's OH, and 6 (47%) off on average for the rest.", {"for": ["HF"], "about": "Against the NBS tables (Wagman et al., J. Phys. Chem. Ref. Data 11, Suppl. 2, 1982), ωB97M-V in SMD hydrates a lone HF 14 kJ/mol (43%) too weakly, and a water 4 kJ/mol (16%) too strongly, which by itself makes the side with HF too high."}], "members": [{"member": "water", "ωB97M-V": -35.2, "PBE0-D3(BJ)": -32.1, "r²SCAN-D4": -38.3, "LC-ωPBE-D3(BJ)": -29.8, "CCSD(T)": -35.7, "ωB97M-V in C-PCM": -41.3}, {"member": "HF", "ωB97M-V": -69.4, "PBE0-D3(BJ)": -65.0, "r²SCAN-D4": -74.5, "LC-ωPBE-D3(BJ)": -62.8, "CCSD(T)": -70.8, "ωB97M-V in C-PCM": -73.1}, {"member": "H₃PO₄", "ωB97M-V": -27.8, "PBE0-D3(BJ)": -25.1, "r²SCAN-D4": -29.9, "LC-ωPBE-D3(BJ)": -24.2, "CCSD(T)": -29.9, "ωB97M-V in C-PCM": -35.7}], "agreement": {"margin": 4.0, "all methods": {"on_each_member's_sign": {"agree": 3, "disagree": 0}, "on_each_pair's_order": {"agree": 3, "disagree": 0}}, "PBE0-D3(BJ) against ωB97M-V": {"on_each_member's_sign": {"agree": 3, "disagree": 0}, "on_each_pair's_order": {"agree": 3, "disagree": 0}, "mean_difference": 3.4, "mean_absolute_difference_as_percent_of_the_mean_size": 7.7, "mean_absolute_difference_in_changes_between_members_as_percent_of_their_mean_size": 4.1}, "r²SCAN-D4 against ωB97M-V": {"on_each_member's_sign": {"agree": 3, "disagree": 0}, "on_each_pair's_order": {"agree": 3, "disagree": 0}, "mean_difference": -3.43, "mean_absolute_difference_as_percent_of_the_mean_size": 7.8, "mean_absolute_difference_in_changes_between_members_as_percent_of_their_mean_size": 7.2}, "LC-ωPBE-D3(BJ) against ωB97M-V": {"on_each_member's_sign": {"agree": 3, "disagree": 0}, "on_each_pair's_order": {"agree": 3, "disagree": 0}, "mean_difference": 5.2, "mean_absolute_difference_as_percent_of_the_mean_size": 11.8, "mean_absolute_difference_in_changes_between_members_as_percent_of_their_mean_size": 7.2}, "CCSD(T) against ωB97M-V": {"on_each_member's_sign": {"agree": 3, "disagree": 0}, "on_each_pair's_order": {"agree": 3, "disagree": 0}, "mean_difference": -1.33, "mean_absolute_difference_as_percent_of_the_mean_size": 3.0, "mean_absolute_difference_in_changes_between_members_as_percent_of_their_mean_size": 3.8}, "ωB97M-V in C-PCM against ωB97M-V": {"on_each_member's_sign": {"agree": 3, "disagree": 0}, "on_each_pair's_order": {"agree": 3, "disagree": 0}, "mean_difference": -5.9, "mean_absolute_difference_as_percent_of_the_mean_size": 13.4, "mean_absolute_difference_in_changes_between_members_as_percent_of_their_mean_size": 10.1}}}]}